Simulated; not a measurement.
{"title": "F* + H* → HF(g), at facing atoms of two dimer rows (Si–F and Ge–H) on otherwise H-covered Si(001)-2×1", "sort": "recombinative desorption", "process": "epitaxy on Si from the vapour, or its doping, pretreatment or contamination", "equation": "F* + H* → HF(g)", "surface": "H-covered Si(001)-2×1: rows of dimers, eight to a cell. Each dangling bond bears H, except at the reacting site. The site is facing atoms of two dimer rows (Si and Ge), of which the first bears F and the second H. In the equation, * marks a group on the surface.", "series": [{"series": "recombinative desorption, as the reaction changes (crystal: Si; face: (001)-2×1; cover of the other sites: H; site: facing atoms of two dimer rows; site's atoms: Si and Ge)", "what_changes": "the reaction", "here": "F* + H* → HF(g), at facing atoms of two dimer rows (Si–F and Ge–H)"}, {"series": "recombinative desorption, as the site changes (reaction: F* + H* → HF(g); crystal: Si; face: (001)-2×1; cover of the other sites: H; site's atoms: Si and Ge)", "what_changes": "the site", "here": "at facing atoms of two dimer rows (Si–F and Ge–H)"}, {"series": "recombinative desorption, as the site's atoms change (reaction: F* + H* → HF(g); crystal: Si; face: (001)-2×1; cover of the other sites: H; site: facing atoms of two dimer rows)", "what_changes": "the site's atoms", "here": "at facing atoms of two dimer rows (Si–F and Ge–H)"}, {"series": "recombinative desorption, as the cover of the other sites changes (reaction: F* + H* → HF(g); crystal: Si; face: (001)-2×1; at facing atoms of two dimer rows (Si–F and Ge–H))", "what_changes": "the cover of the other sites", "here": "H"}], "method": {"slab": "The slab has 7 atomic layers, and was built at the bulk's r²SCAN+rVV10 lattice constants. Its lowest two layers are held, as is the underside's ending of H. The top's reconstruction and cover were chosen, and weren't tested against others. For this record DFT relaxed all but the 64 held atoms of the slab's 160 (GeSi₁₁₁H₄₇F), in a periodic cell of 15.37 by 15.37 Å at 90° (2.36 nm²) that is 22.5 Å high. Any DFT that went into making the slab beforehand, as for its lattice constants, was done in our DFT code, another plane-wave PAW code.", "dft": "Plane-wave PAW DFT in VASP 6.6.1, with a cutoff of 500 eV, the single k-point (0.25, 0.25), Gaussian smearing of 0.02 eV and a dipole correction. Each gas is one molecule in a box, at the same cutoff. The PAW datasets are VASP's F_GW_new, Ge_d, H_GW and Si, whose projectors are applied in real space on slabs. Structures were converged on r²SCAN+rVV10's own forces, to 0.03 eV/Å unless a doubt says otherwise, by our optimiser, in which a learned potential only chooses the next point. Each energy is then a single point from a fresh start, with its total moment held at a whole number. Where a closed shell on a slab had orbitals that polarise easily, or a narrow gap, a start with opposed moments was tried too, and a triplet if that won, if the gap was narrow or, in r²SCAN+rVV10, if one atom had filled and empty levels close together. A molecule with a small gap was tried at other total moments. Other methods began from r²SCAN+rVV10's moments, and on a slab kept an open shell's total. The lowest state is given, and that search can miss a lower one. The values in HSE06-D3(BJ), rev-vdW-DF2 and RPBE are such single points on r²SCAN+rVV10's structures, and not those methods' own minima or saddles. RPBE has no dispersion term, so can put a state that dispersion binds, as it does a large adsorbed molecule, far too high. Short launches in RPBE start each run, seed its spins, and print the charges of r²SCAN+rVV10's orbitals, which they then hold still. Their energies and forces, of which VASP can warn, aren't used.", "search": "Paths were searched with the potential PET-MAD (PET-MAD-S 1.6, learned from r²SCAN without spin), with D3(BJ) added. From 1 choice of reacting atoms it relaxed 95 poses with the bonds half made, tried to climb from 1 of them to saddles, and drove the bonds from 10 other starts, and found 11 paths, repeats included. One of the lowest paths was then tried in DFT. Each saddle has a negative curvature in DFT, and was followed down on both sides. A lower path, or another reaction altogether, may exist.", "clusters": "A value “on a cluster” is the slab's in HSE06-D3(BJ), plus the named method's less HSE06-D3(BJ)'s on H19FGeSi10, which is cut from each structure around the reacting atoms, with H on its 16 cut bonds. A gas is its own cluster. Those runs are PySCF's, all-electron and scalar-relativistic (X2C), with density fitting and no counterpoise correction. The functionals are in x2c-TZVPPall with added diffuse functions, and the VV10 and rVV10 terms are evaluated on densities that were converged without them. Whatever the cluster leaves out, such as most of a molecule's binding by dispersion, stays the hybrid's. As a test of the cut, the change from r²SCAN+rVV10 to HSE06-D3(BJ) in the barrier differs by 0.01 eV between cluster and slab, or 0% of that value. In six other cases, ωB97M-V's values on a cluster lay a mean 0.07 eV (6%) from its values on the whole slab in our DFT code, mostly binding more, and 0.19 eV (25%) for one adsorption.", "zero_point_terms": "They are harmonic, from the vibrations of 12 atoms at and around the reacting bonds, with all the others held. Each is for r²SCAN+rVV10's own states, and needn't suit a method whose value is between others. DFT's are from central differences of 0.03 Å, which soften the turning of an X–H, so that a free H₂'s or HF's reads up to about 200i cm⁻¹. "}, "known_errors": ["This sort of step missed our check against measurements. Against 6 measured barriers to the desorption of H₂ from Si, Ge and diamond, and of HCl and HBr from Ge, with zero-point terms added and the lowest of our mechanisms for each, r²SCAN+rVV10 was off by 0.33 eV on average (15% of their mean size), and too high in 4. On the same structures the error was 0.34 eV (15%) in HSE06-D3(BJ), 0.43 eV (19%) in rev-vdW-DF2, 0.49 eV (21%) in RPBE. Of 8 differences over 0.3 eV between those cases, r²SCAN+rVV10 had the right sign in 8, and was off by 0.63 eV (39%) on average. Most of the references rest on desorption peaks with an assumed prefactor, and are uncertain by about 15%. The largest misses, on diamond, are each for one mechanism. These checks, and any counts of repeated searches, are from calculations in our DFT code, another code. On our DFT code's structures for 81 cases, VASP's barriers and energies differed from that code's by a mean 0.016 eV in r²SCAN+rVV10 (1.4% of their mean size), by 0.009 eV or less in HSE06-D3(BJ) and RPBE (under 1%), and by 0.031 eV in rev-vdW-DF2 (3%). In the 38 quickest of 64 cases that were repeated whole, r²SCAN+rVV10's values differed by a median 0.013 eV (1%). But three of those searches ended with another path or site, and had values up to fourfold, or 1.5 eV, apart.", "In 94 random steps of this kind, a second search with two to four times the tries found a path more than 0.1 eV lower, or one with no barrier, in 6, where barriers averaged 1.0 eV. Six slower ones hadn't ended, and neither search can find a mechanism that wasn't among its routes.", "In our DFT code, a finer k-mesh moved barriers and reaction energies by under 0.01 eV on average (under 1%), and by 0.17 eV at most.", "Energies are electronic ones, extrapolated to no smearing, with no zero-point, thermal or entropy terms and no spin–orbit coupling. They hold for this slab and coverage, and the slab's size wasn't varied for this case."], "doubts": ["Some of these results are doubtful; see the notes after them."], "reacting_bonds": {"site_and_mechanism": "the two groups join and leave", "bonds_to_form": ["F159–H160"], "bonds_to_break": ["Ge10–H160"], "bonds_free_to_break_or_stay": ["Si11–F159"]}, "outcome": "One saddle was found on the path. The path's largest rise is from the surface before the step to the products apart.", "values": [{"quantity": "barrier", "definition": "The energy of the saddle less that of the surface before the step.", "eV": {"r²SCAN+rVV10": 2.97, "HSE06-D3(BJ)": 2.98, "rev-vdW-DF2": 2.61, "RPBE": 2.71, "ωB97M-V on a cluster": 3.16}, "agreement": "The slab's 3 methods with dispersion span 0.37 eV, or 12% of r²SCAN+rVV10's value.", "zero_point_term_to_add_eV": {"r²SCAN+rVV10": -0.07}}, {"quantity": "reverse barrier", "definition": "The energy of the saddle less that of the path's end.", "eV": {"r²SCAN+rVV10": 0.06, "HSE06-D3(BJ)": 0.18, "rev-vdW-DF2": 0.06, "RPBE": 0.16, "ωB97M-V on a cluster": 0.12}, "agreement": "The slab's 3 methods with dispersion span 0.12 eV.", "zero_point_term_to_add_eV": {"r²SCAN+rVV10": -0.07}}, {"quantity": "largest rise", "definition": "Each method's own largest rise from one state to a later one, between the reactants and the products, among the states that it calculated. In r²SCAN+rVV10 it's from the surface before the step to the products apart.", "eV": {"r²SCAN+rVV10": 3.07, "HSE06-D3(BJ)": 2.98, "rev-vdW-DF2": 2.96, "RPBE": 2.71, "ωB97M-V on a cluster": null}, "agreement": "The slab's 3 methods with dispersion span 0.11 eV, or 4% of r²SCAN+rVV10's value.", "zero_point_term_to_add_eV": {"r²SCAN+rVV10": -0.02}}, {"quantity": "reaction energy", "definition": "The energy of the products apart less that of the surface before the step. It's negative where the step releases energy. The surface after is the lowest of 3 relaxed forms.", "eV": {"r²SCAN+rVV10": 3.07, "HSE06-D3(BJ)": 2.94, "rev-vdW-DF2": 2.96, "RPBE": 2.67, "ωB97M-V on a cluster": null}, "agreement": "The slab's 3 methods with dispersion agree on the sign, and span 0.13 eV, or 4% of r²SCAN+rVV10's value. RPBE, without dispersion, has the same sign as r²SCAN+rVV10.", "zero_point_term_to_add_eV": {"r²SCAN+rVV10": -0.02}}, {"quantity": "reaction energy before anything leaves", "definition": "The energy of the path's end less that of the surface before the step.", "eV": {"r²SCAN+rVV10": 2.91, "HSE06-D3(BJ)": 2.8, "rev-vdW-DF2": 2.55, "RPBE": 2.55, "ωB97M-V on a cluster": 3.04}, "agreement": "The slab's 3 methods with dispersion agree on the sign, and span 0.36 eV, or 12% of r²SCAN+rVV10's value. RPBE, without dispersion, has the same sign as r²SCAN+rVV10.", "zero_point_term_to_add_eV": {"r²SCAN+rVV10": 0.0}}, {"quantity": "desorption energy of what leaves", "definition": "The energy of the products apart less that of the path's end. It includes the surface's relaxation afterwards, and no barrier to it was searched for.", "eV": {"r²SCAN+rVV10": 0.16, "HSE06-D3(BJ)": 0.14, "rev-vdW-DF2": 0.41, "RPBE": 0.12, "ωB97M-V on a cluster": null}, "agreement": "The slab's 3 methods with dispersion agree on the sign, and span 0.27 eV, or 169% of r²SCAN+rVV10's value. RPBE, without dispersion, has the same sign as r²SCAN+rVV10.", "zero_point_term_to_add_eV": {"r²SCAN+rVV10": -0.02}}], "rate_constants": {"about": "log₁₀ of rates in s⁻¹ over one saddle at one site, by harmonic transition-state theory. Each takes its method's energies, and r²SCAN+rVV10's quantum vibrations of the atoms that the zero-point terms cover, with those under 50 cm⁻¹ raised to that. The spread is that of the methods with dispersion. It isn't the whole error, since tunnelling, other paths, anharmonic motion and the other atoms' entropy are left out. None is given where a barrier is too low for the theory, or from a molecule that the method binds by under 3kT. They haven't been checked against measurements, and aren't rates of growth or etching.", "tables": [{"of": "From the surface before the step over the saddle. The products lie above this saddle, so the whole step can be far slower.", "rates": [{"celsius": 400, "log10_per_second": {"r²SCAN+rVV10": -8.6, "HSE06-D3(BJ)": -8.6, "rev-vdW-DF2": -5.9, "RPBE": -6.7, "ωB97M-V on a cluster": -10.0}, "spread_in_decades": 4.1}, {"celsius": 600, "log10_per_second": {"r²SCAN+rVV10": -3.6, "HSE06-D3(BJ)": -3.6, "rev-vdW-DF2": -1.5, "RPBE": -2.1, "ωB97M-V on a cluster": -4.7}, "spread_in_decades": 3.2}, {"celsius": 800, "log10_per_second": {"r²SCAN+rVV10": -0.4, "HSE06-D3(BJ)": -0.4, "rev-vdW-DF2": 1.3, "RPBE": 0.8, "ωB97M-V on a cluster": -1.3}, "spread_in_decades": 2.6}, {"celsius": 1000, "log10_per_second": {"r²SCAN+rVV10": 1.8, "HSE06-D3(BJ)": 1.8, "rev-vdW-DF2": 3.2, "RPBE": 2.8, "ωB97M-V on a cluster": 1.0}, "spread_in_decades": 2.2}]}]}, "notes": ["ωB97M-V on a cluster gave no energy for the surface after the step. A closed shell or a doublet on the cluster can't stand for the slab's spin.", "HSE06-D3(BJ)'s exact exchange is on VASP's coarser grid (PRECFOCK = Fast). "], "states": {"about": "All of these are r²SCAN+rVV10's, unless a key names another method. An atom's number is its place in the cell, and a bonded neighbour is any atom within about 1.3 times the sum of the covalent radii, which at a saddle can be a mere contact. Energies count from the surface before the step, with any arriving gas far away. An imaginary wavenumber is from DFT's curvature along a direction that the optimiser's model gave, so its size is roughly a lower limit. Stiff vibrations are the harmonic ones above 1300 cm⁻¹, of the atoms around the reacting bonds alone. An atom's moment is that within its Voronoi cell. A slab's gap and edges are those of the whole thin slab at its k-points, surface states and underside included, so they aren't the material's own. Those points omit Γ, so they can overstate even the slab's gap, and serve only to compare states. Where a molecule has no bound empty level, its LUMO is a state of its box. The dipole is the whole cell's, and is positive where its positive end is on top. Bader's charges are left out where their basins were doubtful, and on a slab with covalent bonds between like atoms, where their signs can mislead. Hirshfeld's are on another scale, and are usually several times smaller. ", "in_order": [{"state": "the surface before the step", "is": "a minimum", "energy_eV": 0.0, "lengths_Å": {"F159–H160": 4.17, "Ge10–H160": 1.54, "Si11–F159": 1.62}, "stiff_vibrations_per_cm": [2070, 2157, 2160], "bonded_neighbours_Å": {"Ge10": "H160 1.54, Si26 2.39, Si22 2.39, Si9 2.45", "Si11": "F159 1.62, Si27 2.35, Si23 2.35, Si12 2.41", "F159": "Si11 1.62", "H160": "Ge10 1.54"}, "hirshfeld_charges_e": {"Ge10": 0.06, "Si11": 0.18, "F159": -0.2, "H160": -0.06}, "gap_eV": {"r²SCAN+rVV10": 1.97, "HSE06-D3(BJ)": 2.4}, "band_edges_from_the_vacuum_eV": {"r²SCAN+rVV10": {"highest_filled": -5.47, "lowest_empty": -3.51}, "HSE06-D3(BJ)": {"highest_filled": -5.72, "lowest_empty": -3.32}}, "dipole_e_Å": 0.09}, {"state": "the path's start", "is": "a minimum", "energy_eV": 0.0, "lengths_Å": {"F159–H160": 4.13, "Ge10–H160": 1.54, "Si11–F159": 1.62}}, {"state": "the saddle", "is": "a saddle", "energy_eV": 2.97, "lengths_Å": {"F159–H160": 1.07, "Ge10–H160": 2.17, "Si11–F159": 2.08}, "angles_deg": {"Ge10–H160–F159": 169, "Si11–F159–H160": 132}, "stiff_vibrations_per_cm": [1484, 2144, 2169], "bonded_neighbours_Å": {"Ge10": "Si26 2.41, Si22 2.41, Si9 2.56", "Si11": "F159 2.08, Si27 2.31, Si23 2.31, Si12 2.48", "F159": "H160 1.07, Si11 2.08", "H160": "F159 1.07"}, "hirshfeld_charges_e": {"Ge10": -0.09, "Si11": 0.17, "F159": -0.12, "H160": 0.1}, "gap_eV": {"r²SCAN+rVV10": 1.11, "HSE06-D3(BJ)": 1.5}, "dipole_e_Å": 0.16}, {"state": "the path's end", "is": "a minimum", "energy_eV": 2.91, "lengths_Å": {"F159–H160": 0.97, "Ge10–H160": 2.29, "Si11–F159": 2.75}, "stiff_vibrations_per_cm": [2137, 2174, 3078], "bonded_neighbours_Å": {"Ge10": "Si26 2.44, Si22 2.44, Si9 2.51", "Si11": "Si23 2.30, Si27 2.30, Si12 2.41", "F159": "H160 0.97", "H160": "F159 0.97"}, "hirshfeld_charges_e": {"Ge10": -0.09, "Si11": 0.17, "F159": -0.2, "H160": 0.11}, "gap_eV": {"r²SCAN+rVV10": 0.57, "HSE06-D3(BJ)": 0.93}, "dipole_e_Å": 0.04}, {"state": "the surface after the step", "is": "a minimum", "stiff_vibrations_per_cm": [2158, 2160], "bonded_neighbours_Å": {"Ge10": "Si26 2.39, Si22 2.39, Si9 2.45", "Si11": "Si23 2.34, Si27 2.34, Si12 2.40"}, "hirshfeld_charges_e": {"Ge10": 0.01, "Si11": 0.01}, "moments_muB": {"cell": 0.0, "Si11": -0.67, "Ge10": 0.6}, "gap_eV": {"r²SCAN+rVV10": 1.02, "HSE06-D3(BJ)": 1.39}, "band_edges_from_the_vacuum_eV": {"r²SCAN+rVV10": {"highest_filled": -5.12, "lowest_empty": -4.1}, "HSE06-D3(BJ)": {"highest_filled": -5.3, "lowest_empty": -3.91}}, "dipole_e_Å": 0.19}, {"state": "the leaving gas", "is": "a molecule of HF", "lengths_Å": {"F159–H160": 0.92}, "stiff_vibrations_per_cm": [4059], "bonded_neighbours_Å": {"F159": "H160 0.92", "H160": "F159 0.92"}, "hirshfeld_charges_e": {"F159": -0.22, "H160": 0.22}, "homo_lumo_gap_eV": {"r²SCAN+rVV10": 9.71, "HSE06-D3(BJ)": 10.73}}]}, "structures": {"about": "Positions in Å of the reacting groups and the atoms that hold them, with the vacuum along +z. The slab is periodic in its plane, so two bonded atoms may be printed a cell apart. The minima and saddles are r²SCAN+rVV10's.", "the path's start": "Si9 0.69 7.69 14.99; Ge10 3.13 7.69 15.02; Si11 8.41 7.69 14.95; Si12 10.82 7.69 14.98; Si22 3.74 5.74 13.76; Si23 7.79 5.75 13.76; Si26 3.74 9.63 13.76; Si27 7.79 9.62 13.76; F159 7.82 7.69 16.45; H160 3.69 7.69 16.46", "the saddle": "Si9 0.97 7.69 15.09; Ge10 3.52 7.69 15.22; Si11 8.22 7.69 14.71; Si12 10.68 7.69 15.04; Si22 3.75 5.80 13.74; Si23 7.73 5.69 13.66; Si26 3.75 9.57 13.74; Si27 7.73 9.69 13.66; F159 6.63 7.69 16.06; H160 5.58 7.69 15.91", "the path's end": "Si9 0.83 7.69 15.05; Ge10 3.32 7.69 15.33; Si11 8.47 7.69 14.60; Si12 10.85 7.69 14.97; Si22 3.71 5.84 13.79; Si23 7.72 5.69 13.72; Si26 3.71 9.54 13.79; Si27 7.72 9.68 13.72; F159 6.36 7.68 16.37; H160 5.41 7.68 16.26"}, "notes_on_the_results": {"doubts": ["A further relaxation, which began with an unpaired electron on each lone dangling bond, lowered the surface after the step by 0.41 eV in r²SCAN+rVV10, and the values use that form. The way to it wasn't calculated, and any other state with two such bonds may be too high by about as much."]}, "run_times": ["relaxations with the learned potential PET-MAD and D3(BJ) (160 atoms): 40 s on 8 vCPUs (AMD EPYC).", "search for the step's paths with the learned potential PET-MAD and D3(BJ) (160 atoms): 3,575 s on 16 vCPUs (AMD EPYC).", "single points of a molecule or a capped cluster in HSE06-D3(BJ), ωB97M-V, r²SCAN+rVV10, in a triple-zeta basis, in PySCF, 3 runs (31 atoms): 368 to 489 s each on 16 vCPUs (AMD EPYC, Intel Xeon).", "single points of a molecule or a capped cluster in HSE06-D3(BJ), ωB97M-V, r²SCAN+rVV10, in a triple-zeta basis, in PySCF (2 atoms): 6 s on 8 vCPUs (AMD EPYC)."]}